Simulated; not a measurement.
{"fragment": "AlH(CH3)", "formula": "AlCH4", "face": "Ni₂Al₃(10-11)", "about": "Part of a network of reactions for the thermal atomic layer deposition of Ni2Al3 on itself. The slab was cut from the crystal at rev-vdW-DF2's lattice (a = 4.023, c = 4.895 Å), and is 8.5 Å thick, with its lowest 56% of atoms held and Al outermost. In rev-vdW-DF2 it had the lowest surface energy of 27 endings of 9 low-index faces that aren't polar, each in its smallest cell, at chemical potentials midway between those of the film's equilibria with its two neighbouring solids. In rev-vdW-DF2's tests of this slab with Cl, CO and an adatom, a finer k-mesh than the energies' moved an energy of adsorption by up to 0.01 eV (0.9%), a wider cell (where the site was the same) by 0.01 eV (0.9%), and more held layers by 0.04 eV (2.9%), where the percentages are of those energies' mean size.", "method": "Plane-wave PAW DFT. rev-vdW-DF2 made the structures and vibrations, from starts that learned potentials proposed, and r²SCAN+rVV10, optB88-vdW and RPBE are single points on those structures. optB88-vdW is close kin to rev-vdW-DF2, so their agreement shows little, and RPBE has no dispersion, so it binds large fragments too weakly. A star marks what is adsorbed. Each fragment is alone in its cell on a clean face, where a film that grows is crowded and rough. Energies are electronic, with no zero-point energy unless they say so. The slab is Al60Ni30, with its lowest 50 atoms held, in a cell of 1.21 nm² by 25 Å, with a dipole correction. Its k-mesh is 2×2 shifted for structures and 3×3 for energies, which are extrapolated from a Gaussian smearing of 0.2 eV. Each energy had a search for lower electronic states. rev-vdW-DF2's also tested for a magnet, and the other methods have spin only where it found one. Free molecules and solids were relaxed in rev-vdW-DF2 too, in cells and meshes of their own, and each method has one cutoff for them and the slab. Atoms count as bonded within 1.22 times the sum of their covalent radii plus 0.1 Å, and hollows of different stacking aren't told apart. Wavenumbers are with the slab held still, so by the reduced mass the stretch of a bond to one of its atoms is too low, by up to about half where that atom is much the lighter.", "search": "The learned potential PET-MAD relaxed 40 starts, which were made by docking it at random sites. It then tried 16 changes to the lowest. Another learned potential relaxed 96 more starts. DFT relaxed 3 of the proposed structures.", "known_errors": ["Against 9 binding energies of H, O and small molecules on Ru, Rh and Ir, derived from measurements, the mean absolute error was 0.33 eV (29% of the mean size) in rev-vdW-DF2, 0.49 (43%) in r²SCAN+rVV10, 0.33 (29%) in optB88-vdW and 0.29 (25%) in RPBE. In rev-vdW-DF2, all of them were too strong. RPBE's error is mostly that of NH₃ and two alkanes, which it binds too weakly or not at all. In rev-vdW-DF2, 7 differences between them of over 0.2 eV (0.61 on average) were 25% off, and 100% had the right sign. So rev-vdW-DF2 missed our pass mark (0.2 eV and 25%, with differences under 50% off and 85% right in sign). Trends between faces are barely tested. No measured case had a halogen, a precursor or a large ligand, or was on Mo or a compound.", "In all 26 whole reactions that were checked against tabulated enthalpies (of metal halides, carbonyls and RuO₄), all four methods put the way from the gaseous precursor to the film too far uphill, by a mean 1.6 to 1.9 eV a molecule (47% to 57% of the mean size). Their spread doesn't show this error, and how it's shared among the steps is unknown.", "A random 75 early fragments were searched again, about three times as hard and from another seed. In rev-vdW-DF2 that found a state over 0.1 eV lower (3% of a mean formation energy) in 6 of them, by at most 0.8 eV. The larger ones among them had had about 50 to 65 starts on PET-MAD, where later ones have 112."], "first_starts_that_became_something_else_on_PET-MAD": {"Al(CH3)* + H*": 3, "AlH* + CH3*": 1}, "formation_energy_eV": {"reaction": "Al(solid) + CH4(g) → AlH(CH3)*", "rev-vdW-DF2": -0.33, "r²SCAN+rVV10": -0.32, "optB88-vdW": -0.47, "RPBE": -0.12, "range": "0.35 eV, 113% of their mean size (0.15 eV without RPBE)", "signs": "agree"}, "in_rev-vdW-DF2": {"bonded": "Al to 4 Al; H to 1 Al", "bonds_to_the_slab_Å": {"Al1–Al(s)": [2.71, 2.75, 2.76, 2.92], "H6–Al(s)": [1.72]}, "own_bonds_Å": {"Al1–C2": 1.97, "C2–H3": 1.1, "C2–H4": 1.1, "C2–H5": 1.1, "Al1–H6": 1.76}, "bader_charge_e": -0.39, "bader_charges_e": {"Al1": 1.15, "C2": -0.7, "H3": -0.0, "H4": 0.0, "H5": 0.0, "H6": -0.84}, "work_function_eV": {"clean": 3.87, "with_it": 4.07}, "largest_move_of_a_slab_atom_Å": 0.28, "wavenumbers_cm-1": "58 65 74 111 149 198 438 609 623 632 1056 1159 1396 1398 1467 2932 3012 3013", "poses_and_their_eV_above_it_on_the_structures_mesh": [["Al to 4 Al; H to 1 Al", 0.0], ["Al to 4 Al; H to 1 Al", 0.08]], "structure_Å": "Al1 0.00 0.00 2.04; C2 0.12 0.19 4.00; H3 0.71 1.07 4.27; H4 0.59 -0.69 4.45; H5 -0.88 0.31 4.45; H6 -0.90 -1.50 1.78; Al(s) 0.91 1.53 -0.01; Al(s) -1.14 -1.90 0.13; Al(s) 1.69 -1.04 0.13; Al(s) -1.72 1.00 0.13"}, "run_times": ["a search for a fragment's poses with the learned potential PET-MAD (96 atoms): 416 s on 16 vCPUs (Intel Xeon).", "relaxations with a learned potential, and not DFT (96 atoms): 14 s on one shared H100.", "rev-vdW-DF2 relaxation of a slab, 4 runs (90 to 96 atoms): 31 to 226 s each on 16 vCPUs (AMD EPYC, Intel Xeon).", "rev-vdW-DF2 single point on a slab, with a search for lower electronic states, 3 runs (90 to 96 atoms): 43 to 650 s each on 16 vCPUs (Intel Xeon).", "r²SCAN+rVV10 single point on a slab, with a search for lower electronic states, 2 runs (90 to 96 atoms): 135 to 204 s each on 16 vCPUs (AMD EPYC).", "optB88-vdW single point on a slab, with a search for lower electronic states, 2 runs (90 to 96 atoms): 32 to 61 s each on 16 vCPUs (AMD EPYC).", "RPBE single point on a slab, with a search for lower electronic states, 2 runs (90 to 96 atoms): 42 to 97 s each on 16 vCPUs (AMD EPYC, Intel Xeon).", "rev-vdW-DF2 force constants of an adsorbate by finite differences in the DFT code (96 atoms): 454 s on 16 vCPUs (AMD EPYC)."]}